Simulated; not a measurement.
{"reaction": "NbEt5 → NbHEt4 + C2H4", "what": "β-Hydride elimination from Et in pentaethylniobium, in the gas", "ligands": {"Et": "ethyl"}, "about": "Each species is calculated as one uncharged molecule in vacuum, in its lowest form found, whatever its form in a real solid, liquid or vapour. Molecules are chosen to fill series, and some have never been made.", "series": ["β-Hydride elimination from Et in MEt5, in the gas", "β-Hydride elimination from X in NbX5, in the gas"], "method": {"program": "The DFT code, in Gaussian basis sets, with all electrons and scalar relativity (X2C).", "structures": "Shapes, conformers and spins were searched with the learned potential OrbMol-v2. The lowest few of each spin were then relaxed in PBE0-D3(BJ), which also gave the harmonic vibrations. That used x2c-TZVPPall on C and H, and the energies' basis on other atoms.", "energies": "Single points on those structures, each with a search for lower electronic states, in x2c-TZVPPall (quadruple zeta from K on) with added diffuse functions, and with no counterpoise correction. Open shells are unrestricted, and so is a singlet where that lowers it. Each species has the spin that is lowest in ωB97M-V, which is the main method. ωB97M(2) is a double hybrid.", "CCSD(T)": "On restricted Hartree–Fock orbitals, in x2c-TZVPPall, plus MP2's change on going to x2c-QZVPPall with added diffuse functions. Hf to Hg instead have cc-pwCVTZ-PP and cc-pwCVQZ-PP, with core potentials. The valence is correlated, with any shells just under it, and the rest is frozen. It isn't extrapolated to a complete basis.", "thermal_terms": "An ideal gas at 1 bar, of rigid rotors with PBE0-D3(BJ)'s unscaled harmonic vibrations. The entropy of modes under about 100 cm⁻¹ is damped by Grimme's formula. Only one conformer counts, so entropies and free energies of floppy molecules are rough. All the methods share these terms, and the spin–orbit shift.", "charges_and_bond_orders": "Intrinsic charges and spin populations come from the DFT code's own form of intrinsic atomic orbitals, and bond orders are Wiberg–Mayer indices in similar orbitals.", "spin_orbit_coupling": "Its shift is that of self-consistent two-component PBE0, in a triple-zeta basis with spin–orbit core potentials on heavy atoms. A light degenerate radical has its first-order lowering instead, and a free F, Cl or Br atom has its hydride's shift plus that lowering (an atom's from the DFT code's built-in PBE atom)."}, "check_against_measurements": "This kind of step is unchecked, as the check had no such case. On 16 measured enthalpies of reductive elimination (of H2, CH4, SiH4 or a halogen, mostly from groups 13 and 14), ωB97M-V is off by a mean of 11 kJ/mol (3.7%), and passes the marks that were set beforehand.", "check_of_the_search": "Of 139 random reactions that were searched again, with 2.5 times the effort and other random starts, 0 of 263 species and 2 of 32 saddles came out over 4 kJ/mol lower. The largest fall in a barrier was 41 kJ/mol (13%). The reaction enthalpies moved by a mean of 0.1 kJ/mol (0.04%). That leaves out 1 whose repeat hadn't ended.", "products_less_reactants": {"enthalpy_at_298_K_kJ_per_mol": {"ωB97M-V": 99.6, "PBE0-D3(BJ)": 111.0, "r²SCAN-D4": 107.2, "ωB97M(2)": 103.5, "CCSD(T)": 99.9}, "agreement": "The 5 values agree on its sign. They span 11 kJ/mol, or 11% of ωB97M-V's.", "its_parts_kJ_per_mol": {"ωB97M-V electronic energy": 113.9, "spin–orbit shift": 0.0, "PBE0-D3(BJ) zero-point energy": -17.1, "heating to 298 K": 2.8}, "PBE0-D3(BJ)_entropy_at_298_K_J_per_mol_K": 171, "ωB97M-V_Gibbs_energy_at_1_bar_kJ_per_mol": {"298 K": 49, "500 K": 14, "700 K": -19}, "D3(BJ)_dispersion's_part_of_PBE0's_value_kJ_per_mol": 19.3}, "barrier": {"path": "One step, in the reactant's spin, in which a hydrogen moves from the ligand's β carbon to the centre, through a four-membered ring. No other mechanism was searched, and one may be faster.", "search": "It's the lowest found in 48 tries with the learned potential OrbMol-v2, refined in ωB97M-V. It was followed downhill to both sides in ωB97M-V too. ", "check_against_measurements": "This reaction counts as unchecked, as the check had too few cases like it. A check on 9 measured activation energies (of β-hydride elimination from alkyls of B, Al and Ga, and of the decay of SiH4, Si2H6 and GeH4) missed its marks, as only 5 gave a saddle in PBE0. With ωB97M-V added for such saddles, 9 of the same cases give one, and ωB97M-V is off by a mean of 10 kJ/mol (6.3%), and most on Si2H6, whose saddle lies under its products. Its changes between like molecules are 83% off, and too few are clear for a verdict.", "notes": ["PBE0-D3(BJ) gave no saddle here that could be followed down to both sides, so for this barrier the structures and vibrations of the saddle and the reactants are ωB97M-V's.", "In enthalpy the saddle lies below the separate products, so parting those takes more than this barrier."], "from_the_separate_reactants_to_the_saddle_without_tunnelling": {"enthalpy_at_298_K_kJ_per_mol": {"ωB97M-V": 99.2, "PBE0-D3(BJ)": 111.2, "r²SCAN-D4": 107.4, "ωB97M(2)": 100.1, "CCSD(T)": 99.2}, "agreement": "The 5 values agree on its sign. They span 12 kJ/mol, or 12% of ωB97M-V's.", "its_parts_kJ_per_mol": {"ωB97M-V electronic energy": 108.5, "spin–orbit shift": 0.1, "ωB97M-V zero-point energy": -6.7, "heating to 298 K": -2.7}, "ωB97M-V_entropy_at_298_K_J_per_mol_K": -19, "ωB97M-V_Gibbs_energy_at_1_bar_kJ_per_mol": {"298 K": 105, "500 K": 108, "700 K": 112}, "D3(BJ)_dispersion's_part_of_PBE0's_value_kJ_per_mol": -4.0}, "saddle_in_ωB97M-V_with_PBE0's_charges_and_orders": {"imaginary_wavenumber_cm⁻¹": 96, "breaking": [{"bond": "C–H", "length_Å": 2.037, "order": 0.15}, {"bond": "Nb–C", "length_Å": 2.58, "order": 0.27}], "forming": [{"bond": "Nb–H", "length_Å": 1.771, "order": 0.68}], "moving_hydrogen's_intrinsic_charge_e": -0.15, "centre's_intrinsic_charge_e": 1.18, "atoms_Å": "Nb 0.000 0.000 0.000; C 0.670 0.532 2.514; C 0.664 1.542 1.370; H -0.095 0.730 3.263; H 1.640 0.442 2.999; H 0.454 -0.513 2.173; H -0.074 2.329 1.511; H 1.635 1.992 1.185; C 0.063 -2.425 -1.250; C -0.189 -2.572 0.071; H -0.736 -2.469 -1.977; H 1.065 -2.449 -1.649; H 0.290 -0.448 -1.688; H 0.617 -2.719 0.778; H -1.191 -2.761 0.422; C 2.942 0.327 -0.920; C 2.159 -0.550 0.064; H 2.611 0.170 -1.948; H 4.015 0.119 -0.886; H 2.816 1.390 -0.705; H 2.337 -1.601 -0.178; H 2.562 -0.411 1.071; C -0.840 1.682 -2.728; C -0.377 1.772 -1.275; H -0.063 1.244 -3.356; H -1.730 1.058 -2.844; H -1.086 2.664 -3.141; H -1.125 2.318 -0.680; H 0.526 2.384 -1.215; C -2.503 -0.500 -0.398; C -1.914 -0.310 0.983; H -1.730 -0.408 -1.222; H -2.923 -1.491 -0.554; H -3.233 0.255 -0.683; H -2.191 0.646 1.431; H -2.118 -1.115 1.681"}}, "rates": {"method": "Transition-state theory for this one path, with no tunnelling or recrossing. It's capped where the step or its reverse would outrun the collisions of hard spheres 5 Å across. It's the forward rate alone, in the high-pressure limit, so a small molecule at a reactor's pressure can be far slower, and a surface far faster. The rates aren't checked against measurements, and an error of 10 kJ/mol changes one 8-fold at 300 °C. The methods share their entropies, whose error can be tenfold too, and isn't in the spread.", "200 °C": {"log10_of_the_rate_per_s": {"ωB97M-V": 1.1, "PBE0-D3(BJ)": -0.2, "r²SCAN-D4": 0.2, "ωB97M(2)": 1.0, "CCSD(T)": 1.1}, "spread_across_methods_in_powers_of_ten": 1.3, "in_ωB97M-V": {"set_by": "the saddle", "ΔH_kJ_per_mol": 98, "log10_of_the_prefactor_of_exp(−ΔH/RT)_per_s": 11.9}}, "300 °C": {"log10_of_the_rate_per_s": {"ωB97M-V": 3.1, "PBE0-D3(BJ)": 2.0, "r²SCAN-D4": 2.4, "ωB97M(2)": 3.0, "CCSD(T)": 3.1}, "spread_across_methods_in_powers_of_ten": 1.1, "in_ωB97M-V": {"set_by": "the saddle", "ΔH_kJ_per_mol": 98, "log10_of_the_prefactor_of_exp(−ΔH/RT)_per_s": 12.0}}, "400 °C": {"log10_of_the_rate_per_s": {"ωB97M-V": 4.5, "PBE0-D3(BJ)": 3.6, "r²SCAN-D4": 3.9, "ωB97M(2)": 4.4, "CCSD(T)": 4.5}, "spread_across_methods_in_powers_of_ten": 0.9, "in_ωB97M-V": {"set_by": "the saddle", "ΔH_kJ_per_mol": 97, "log10_of_the_prefactor_of_exp(−ΔH/RT)_per_s": 12.1}}}, "species": [{"species": "NbEt5", "name": "pentaethylniobium", "formula": "C10H25Nb", "spin": "singlet", "starts_relaxed": {"by the learned potential": 40, "by DFT, until clearly higher": 2}, "in_PBE0-D3(BJ)": {"bonds_to_the_centre": [{"ligand": "Et", "count": 3, "distances_Å": {"Nb–C": 2.171}, "bond_order": 0.85, "relaxed_force_constant_N_per_m": 163, "ligand's_intrinsic_charge_e": -0.27}, {"ligand": "Et", "count": 2, "distances_Å": {"Nb–C": 2.191}, "bond_order": 0.82, "relaxed_force_constant_N_per_m": 165, "ligand's_intrinsic_charge_e": -0.3}], "angles_degrees": {"C–Nb–C": [80, 82, 83, 99, 110, 113, 125, 135, 136]}, "centre's_charge_e": {"intrinsic": 1.3, "Bader": 2.04}, "dipole_moment_D": 1.94, "highest_filled_level_eV": -6.6, "orbital_gap_eV": 5.14, "zero_point_energy_kJ_per_mol": 844.7, "entropy_at_298_K_J_per_mol_K": 557, "strongest_harmonic_infrared_bands_[cm⁻¹,km/mol]": [[417, 43], [556, 63], [3024, 164], [3080, 138], [3113, 68]], "atoms_Å": "Nb 0.000 0.000 0.000; C 2.959 -0.109 1.257; C 1.489 0.072 1.578; H 3.318 0.674 0.583; H 3.590 -0.073 2.151; H 3.148 -1.064 0.763; H 1.331 1.002 2.137; H 1.134 -0.734 2.239; C 0.901 -2.953 0.950; C 0.757 -2.039 -0.259; H 1.032 -3.999 0.654; H 1.762 -2.685 1.564; H 0.020 -2.919 1.599; H 1.661 -2.052 -0.876; H -0.040 -2.438 -0.906; C -0.185 2.566 0.724; C 0.785 2.023 -0.298; H -0.898 3.280 0.310; H -0.839 1.762 1.161; H 0.296 3.005 1.598; H 1.830 2.148 -0.027; H 0.621 2.432 -1.292; C -3.125 0.456 1.087; C -1.954 -0.472 0.828; H -3.424 0.992 0.182; H -2.879 1.211 1.838; H -4.011 -0.076 1.449; H -1.663 -0.993 1.755; H -2.255 -1.276 0.135; C -1.207 0.811 -2.190; C 0.048 -0.032 -2.169; H -1.079 1.781 -2.668; H -1.575 1.074 -1.158; H -2.064 0.298 -2.628; H -0.101 -1.023 -2.592; H 0.910 0.443 -2.630"}}, {"species": "NbHEt4", "name": "tetraethylhydridoniobium", "formula": "C8H21Nb", "spin": "singlet", "starts_relaxed": {"by the learned potential": 48, "by DFT, until clearly higher": 2}, "in_PBE0-D3(BJ)": {"bonds_to_the_centre": [{"ligand": "H", "count": 1, "distances_Å": {"Nb–H": 1.744}, "bond_order": 0.86, "relaxed_force_constant_N_per_m": 181, "ligand's_intrinsic_charge_e": -0.18}, {"ligand": "Et", "count": 2, "distances_Å": {"Nb–C": 2.139}, "bond_order": 0.86, "relaxed_force_constant_N_per_m": 200, "ligand's_intrinsic_charge_e": -0.18}, {"ligand": "Et", "count": 1, "distances_Å": {"Nb–C": 2.185}, "bond_order": 0.86, "relaxed_force_constant_N_per_m": 180, "ligand's_intrinsic_charge_e": -0.33}, {"ligand": "Et", "count": 1, "distances_Å": {"Nb–C": 2.164}, "bond_order": 0.82, "relaxed_force_constant_N_per_m": 172, "ligand's_intrinsic_charge_e": -0.29}], "angles_degrees": {"C–Nb–C": [86, 88, 108, 112, 113, 135], "C–Nb–H": [73, 123, 129]}, "centre's_charge_e": {"intrinsic": 1.18, "Bader": 2.0}, "dipole_moment_D": 1.54, "highest_filled_level_eV": -6.63, "orbital_gap_eV": 5.47, "zero_point_energy_kJ_per_mol": 693.4, "entropy_at_298_K_J_per_mol_K": 509, "strongest_harmonic_infrared_bands_[cm⁻¹,km/mol]": [[509, 50], [1796, 196], [2758, 41], [3023, 123], [3078, 89]], "atoms_Å": "Nb 0.000 0.000 0.000; H -0.078 -1.412 -1.020; C 2.339 -0.945 -0.602; C 1.551 -1.329 0.634; H 2.468 -1.775 -1.291; H 3.305 -0.486 -0.382; H 1.825 -0.159 -1.224; H 1.995 -0.932 1.551; H 1.366 -2.393 0.739; C -1.688 0.250 -1.977; C -2.040 -0.245 -0.587; H -1.765 -0.533 -2.728; H -2.264 1.123 -2.292; H -0.625 0.605 -2.058; H -2.533 -1.210 -0.565; H -2.627 0.490 -0.026; C -0.300 3.017 -0.145; C 0.782 1.987 -0.460; H 0.081 4.043 -0.163; H -1.121 2.972 -0.865; H -0.735 2.868 0.848; H 1.628 2.102 0.235; H 1.190 2.148 -1.462; C -1.146 -1.268 2.726; C -0.654 0.004 2.062; H -1.457 -1.110 3.763; H -2.002 -1.684 2.190; H -0.368 -2.035 2.732; H -1.429 0.785 2.092; H 0.212 0.420 2.602"}}, {"species": "C2H4", "name": "ethylene", "formula": "C2H4", "smiles": "C=C", "spin": "singlet"}], "run_times": ["search over shapes, conformers and spins, with the learned potential OrbMol-v2, 3 runs (6 to 36 atoms): 14 to 503 s each on 4 vCPUs (AMD EPYC).", "PBE0-D3(BJ) relaxations and vibrations, in the DFT code, 2 runs (30 to 36 atoms): 387 to 577 s each on 16 vCPUs (AMD EPYC, Intel Xeon).", "single points in four functionals, with PBE0's charges and bond orders, in the DFT code, 4 runs (30 to 36 atoms): 205 to 280 s each on 16 vCPUs (AMD EPYC).", "PBE0-D3(BJ) relaxations and vibrations, in the DFT code (6 atoms): 10 s on 4 vCPUs (AMD EPYC).", "single points in four functionals, with PBE0's charges and bond orders, in the DFT code (6 atoms): 17 s on 4 vCPUs (AMD EPYC).", "PBE0 single points without and with spin–orbit coupling, in the DFT code, 3 runs (36 atoms): 36 to 41 s each on 16 vCPUs (AMD EPYC).", "CCSD(T) in a triple-zeta basis, and MP2 in a quadruple-zeta one, in the DFT code, 4 runs (30 to 36 atoms): 37 to 92 s each on one H200.", "PBE0 single points without and with spin–orbit coupling, in the DFT code (30 atoms): 35 s on 8 vCPUs (AMD EPYC).", "PBE0 single points without and with spin–orbit coupling, in the DFT code (6 atoms): 3 s on 4 vCPUs (AMD EPYC).", "CCSD(T) in a triple-zeta basis, and MP2 in a quadruple-zeta one, in the DFT code (6 atoms): 5 s on 4 vCPUs (AMD EPYC).", "search for the saddle point, with the learned potential OrbMol-v2 (36 atoms): 2,475 s on 4 vCPUs (AMD EPYC).", "PBE0-D3(BJ) saddle search and vibrations, in the DFT code (36 atoms): 999 s on 16 vCPUs (AMD EPYC).", "ωB97M-V saddle search, relaxations and vibrations, in the DFT code (36 atoms): 1,056 s on 32 vCPUs (AMD EPYC)."]}